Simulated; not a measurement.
{"formula": "MgZn7Se8", "space_group": "F-43m", "property": "a dopant's or impurity's charge states, levels and formation energy", "of": {"defect": "Rh on Mg's site"}, "series": ["Guests on Mg's site in MgZn7Se8 (F-43m)", "Rh on Mg's site in different crystals"], "results": {"r²SCAN": {"method": {"name": "r²SCAN supercell at one k-point, searched from several starting structures in PBEsol, corrected for its size, and set against HSE06's band edges, with the energies of the states that are stable or nearly so from a larger supercell of 128 atoms", "program": "VASP 6.6.1 for the supercells and the alignment of the band edges, and our DFT code for the host's permittivities, gap in HSE06 and competing phases, with our own scripts for the search, the relaxations and the size correction", "known_error": "As it's run here, against 33 measured levels of 4d and 5d metals on a site (21 in Si or Ge), this method was 0.18 eV off on average, or 14% of the gap (35% at worst), and mostly too high, where guessing mid-gap is 26% off. Any that it didn't find in the gap (5) count as at its edge. That passed our mark. The tests of the method as it's run here weren't blind: the calculation, and our rules for which values count, were refined after results on those cases had been seen, though nothing was fitted to them. Formation energies were checked only for 8 interstitial 3d metals in Si, and were 0.43 eV (16%) from measured ones on average, and mostly too low.", "formation_energies": "They are VASP's, all lowered by 0.04 eV, which is our DFT code's difference from it on single points at a charge of 0, each with its own elements. That is because VASP's PAW files here are lighter."}, "values": {"host_band_gap_in_HSE06_eV": 2.5, "stable_charges": [2, 1, 0, -1], "transition_levels": [{"charges": "+2/+1", "above_valence_band_eV": 0.18, "below_conduction_band_eV": 2.32}, {"charges": "+1/0", "above_valence_band_eV": 0.62, "below_conduction_band_eV": 1.88}, {"charges": "0/-1", "above_valence_band_eV": 2.14, "below_conduction_band_eV": 0.35}], "formation_energy_with_fermi_level_at_valence_band_top_eV": {"+3": 0.89, "+2": 0.67, "+1": 0.85, "0": 1.47, "-1": 3.61, "-2": 6.95}, "formation_energy_with_fermi_level_in_mid_gap_eV": 1.47, "growth_for_these_energies": {"favours_the_defect": "most", "chemical_potentials_from_elements_at_0_K_eV": {"Rh": -0.02, "Mg": -2.1}, "in_equilibrium_with": ["the phases into which the crystal would decompose, in its place", "solid RhZn from the Materials Project", "solid Rh₃Se₄ (structure by analogy)", "solid ZnSe from the Materials Project", "solid MgSe from the Materials Project"]}, "unpaired_electrons": {"+2": 1, "+1": 2, "0": 3, "-1": 2}, "capture_of_a_carrier": {"charge_before": 1, "captures": "electron", "zero_phonon_line_eV": 1.88, "relaxation_energy_eV": 0.22, "mean_phonon_energy_meV": 25, "huang_rhys_factor": 8.9, "classical_barrier_to_nonradiative_capture_eV": 3.14, "emission_peak_if_radiative_eV": 1.66, "emission_width_at_300_K_eV": 0.26}}, "bader_charges": {"method": "Bader's partition of r²SCAN's density in our DFT code, on VASP's structures and spins, in units of e. They are usually much smaller than formal charges.", "by_the_cell's_charge": {"+2": {"guest": 0.39, "atom_that_it_replaces": 1.64, "nearest_neighbours": [{"element": "Se", "count": 4, "mean_charge": -0.55, "in_the_perfect_crystal": -1.04}]}, "+1": {"guest": 0.4, "atom_that_it_replaces": 1.64, "nearest_neighbours": [{"element": "Se", "count": 4, "mean_charge": -0.64, "in_the_perfect_crystal": -1.04}]}, "0": {"guest": 0.43, "atom_that_it_replaces": 1.64, "nearest_neighbours": [{"element": "Se", "count": 4, "mean_charge": -0.74, "in_the_perfect_crystal": -1.04}]}, "−1": {"guest": 0.22, "atom_that_it_replaces": 1.64, "nearest_neighbours": [{"element": "Se", "count": 4, "mean_charge": -0.77, "in_the_perfect_crystal": -1.04}]}}}, "second_code": {"method": "Our DFT code repeated the stable states in r²SCAN as single points on VASP's structures and spins, with its own PAW files and its own energies of the elements. It then searched each for a lower electronic state, with the spin free and the atoms held. The structures, the band edges, any change in a larger supercell and any hydrogen-like estimate are taken from the first calculation, so those aren't checked.", "levels_above_valence_band": {"(+2/+1)": {"VASP_eV": 0.18, "dft_eV": 0.18, "difference_as_percent_of_the_gap": 0.2}, "(+1/0)": {"VASP_eV": 0.62, "dft_eV": 0.59, "difference_as_percent_of_the_gap": -1.2}, "(0/−1)": {"VASP_eV": 2.14, "dft_eV": 2.15, "difference_as_percent_of_the_gap": 0.4}}, "formation_energy_from_the_elements_in_mid_gap": {"VASP_eV": 3.58, "dft_eV": 3.55, "difference_as_percent": -1.0}, "search_by_charge": {"+2": "It found no state more than 0.05 eV lower.", "+1": "It found no state more than 0.05 eV lower.", "0": "It found no state more than 0.05 eV lower.", "−1": "It found no state more than 0.05 eV lower."}}}, "HSE06": {"method": {"name": "HSE06 supercell at one k-point, with the atoms relaxed from where r²SCAN left them after a search in PBEsol, and corrected for its size, with r²SCAN's changes of energy in a larger supercell of 128 atoms", "program": "Our DFT code, after the semilocal runs in VASP 6.6.1, with our own scripts for the search, the relaxations and the size correction", "known_error": "As it's run here, against 33 measured levels of 4d and 5d metals on a site (21 in Si or Ge), this method was 0.12 eV off on average, or 10% of the gap (32% at worst), and mostly too high, where guessing mid-gap is 26% off. Any that it didn't find in the gap (6) count as at its edge. That passed our mark. The tests of the method as it's run here weren't blind: the calculation, and our rules for which values count, were refined after results on those cases had been seen, though nothing was fitted to them."}, "values": {"host_band_gap_eV": 2.5, "stable_charges": [1, 0, -1], "transition_levels": [{"charges": "+1/0", "above_valence_band_eV": 0.37, "below_conduction_band_eV": 2.13}, {"charges": "0/-1", "above_valence_band_eV": 2.11, "below_conduction_band_eV": 0.39}], "capture_of_a_carrier": {"charge_before": -1, "captures": "hole", "zero_phonon_line_eV": 2.11, "relaxation_energy_eV": 0.29, "mean_phonon_energy_meV": 20, "huang_rhys_factor": 14.8, "classical_barrier_to_nonradiative_capture_eV": 2.86, "emission_peak_if_radiative_eV": 1.82, "emission_width_at_300_K_eV": 0.29}}}, "DD-RSH-CAM": {"method": {"name": "DD-RSH-CAM supercell at one k-point, with the atoms relaxed from where r²SCAN left them after a search in PBEsol, and corrected for its size, with r²SCAN's changes of energy in a larger supercell of 128 atoms", "program": "Our DFT code, after the semilocal runs in VASP 6.6.1, with our own scripts for the search, the relaxations and the size correction", "known_error": "As it's run here, against 31 measured levels of 4d and 5d metals on a site (21 in Si or Ge), this method was 0.17 eV off on average, or 13% of the gap (32% at worst), and mostly too high, where guessing mid-gap is 25% off. Any that it didn't find in the gap (6) count as at its edge. That passed our mark. It gave no value for 2 more. The tests of the method as it's run here weren't blind: the calculation, and our rules for which values count, were refined after results on those cases had been seen, though nothing was fitted to them."}, "values": {"host_band_gap_eV": 3.2, "stable_charges": [1, 0, -1], "transition_levels": [{"charges": "+1/0", "above_valence_band_eV": 0.36, "below_conduction_band_eV": 2.84}, {"charges": "0/-1", "above_valence_band_eV": 2.48, "below_conduction_band_eV": 0.72}], "capture_of_a_carrier": {"charge_before": -1, "captures": "hole", "zero_phonon_line_eV": 2.48, "relaxation_energy_eV": 0.31, "mean_phonon_energy_meV": 20, "huang_rhys_factor": 15.3, "classical_barrier_to_nonradiative_capture_eV": 3.79, "emission_peak_if_radiative_eV": 2.17, "emission_width_at_300_K_eV": 0.31}}}}, "agreement": "The functionals r²SCAN, HSE06 and DD-RSH-CAM agree that this defect can turn positive (a donor level) or negative (an acceptor level), but not on its charges: in r²SCAN it is stable at a charge of +2, +1, 0 and −1; in HSE06 and DD-RSH-CAM at +1, 0 and −1. A level counts here however deep it is, and needn't dope the crystal. Of the levels that can be compared, (+1/0) differs most: r²SCAN, HSE06 and DD-RSH-CAM put it 25%, 15% and 11% of the way up their gaps, and differ by 14% of the gap. These results aren't independent: the hybrids start from r²SCAN's structures and spins, or from each other's, and try no other charge, and r²SCAN takes HSE06's band edges.", "formation_energy_from_the_elements_in_mid_gap": {"about": "The guest comes from its element at 0 K, and any atom that it replaces returns to its own, so no compound limits their chemical potentials. The Fermi level is in the middle of HSE06's gap, and each method has its own lowest charge there. The elements have r²SCAN's structures and magnetic orders in each method, but for weak moments and moves worth under 0.05 eV, and any change that r²SCAN found in a larger supercell is added in each. Unless it's noted otherwise, the r²SCAN and rev-vdW-DF2 values are VASP's, shifted by our DFT code's difference from it on single points in r²SCAN. The HSE06 value comes from the same code and supercells as its levels, with no dispersion forces. The rev-vdW-DF2 value comes from single points in VASP on r²SCAN's structures and spins, at each charge within 0.5 eV of the lowest in r²SCAN. HSE06's and rev-vdW-DF2's formation energies haven't been checked against measurements. HSE06's value rests on elemental Rh, and a hybrid is poorly suited to a metal with partly filled d bands.", "r²SCAN": {"program": "VASP, shifted towards our DFT code", "charge": 0, "energy_eV": 3.55}, "HSE06": {"program": "our DFT code", "charge": 0, "energy_eV": 2.94, "by_charge_with_fermi_level_at_valence_band_top_eV": {"+1": 2.57, "0": 2.94, "−1": 5.05}}, "rev-vdW-DF2": {"program": "VASP, shifted towards our DFT code", "charge": 0, "energy_eV": 3.78}, "agreement": {"on_the_sign": "they agree", "spread_eV": 0.84, "spread_as_percent_of_the_mean_size": 25}}, "explaining_quantities": {"about": "These are for the first supercell, and the charges that came out stable, except those whose energy is only an estimate. Each functional relaxes from the last one's structure, and stops once it's predicted to gain under 8 meV more (16 in r²SCAN, after its first step), so distances may be a few hundredths of an Å off its own minimum, or still the last one's. One k-point can split bonds that should be equal, by as much as 6% for a soft centre in a narrow gap, and so a splitting of that size doesn't show a real distortion. A guest's move off its site may be false too. Orbitals are Kohn–Sham ones at the supercell's one k-point, which misses the band edges, and count from that functional's own valence-band top with no correction for the cell's charge, so they aren't transition levels. The nearest atoms needn't all be bonded.", "host_band_edges_on_r²SCAN's_structure_with_the_mean_potentials_aligned": {"r²SCAN": {"valence_band_top_eV": 0.0, "conduction_band_bottom_eV": 1.95}, "HSE06": {"valence_band_top_eV": -0.34, "conduction_band_bottom_eV": 2.16}}, "host_static_permittivity_in_r²SCAN_principal_values": [9.2, 9.2, 9.2], "r²SCAN": {"moments_and_shares": "within VASP's atomic spheres", "nearest_atoms_of_the_replaced_atom_Å": {"Se": [2.52, 2.52, 2.52, 2.52]}, "by_charge": {"+2": {"nearest_atoms_Å": {"Se": [2.39, 2.39, 2.39, 2.43]}, "guest_off_its_site_Å": 0.02, "largest_move_of_a_host_atom_Å": 0.15, "the_cell's_moment_μB": 1, "moment_on_the_guest_μB": 0.6, "highest_filled_orbital": {"eV": 0.01, "percent_on_the_guest": 43}, "lowest_empty_orbital": {"eV": 0.47, "percent_on_the_guest": 43}}, "+1": {"nearest_atoms_Å": {"Se": [2.41, 2.44, 2.44, 2.47]}, "guest_off_its_site_Å": 0.05, "largest_move_of_a_host_atom_Å": 0.16, "the_cell's_moment_μB": 2, "moment_on_the_guest_μB": 1.22, "highest_filled_orbital": {"eV": 0.27, "percent_on_the_guest": 34}, "lowest_empty_orbital": {"eV": 0.54, "percent_on_the_guest": 44}}, "0": {"nearest_atoms_Å": {"Se": [2.51, 2.51, 2.51, 2.51]}, "guest_off_its_site_Å": 0.01, "largest_move_of_a_host_atom_Å": 0.02, "the_cell's_moment_μB": 3, "moment_on_the_guest_μB": 1.88, "highest_filled_orbital": {"eV": 0.37, "percent_on_the_guest": 36}, "lowest_empty_orbital": {"eV": 1.6, "percent_on_the_guest": 74}}, "-1": {"nearest_atoms_Å": {"Se": [2.49, 2.5, 2.5, 2.5]}, "guest_off_its_site_Å": 0.22, "largest_move_of_a_host_atom_Å": 0.19, "the_cell's_moment_μB": 2, "moment_on_the_guest_μB": 1.43, "highest_filled_orbital": {"eV": 1.54, "percent_on_the_guest": 72}, "lowest_empty_orbital": {"eV": 2.56, "percent_on_the_guest": 78}}}}, "HSE06": {"moments_and_shares": "Hirshfeld's and Voronoi's, in our DFT code", "nearest_atoms_of_the_replaced_atom_Å": {"Se": [2.52, 2.52, 2.52, 2.52]}, "by_charge": {"+1": {"nearest_atoms_Å": {"Se": [2.39, 2.42, 2.42, 2.45]}, "guest_off_its_site_Å": 0.05, "largest_move_of_a_host_atom_Å": 0.2, "the_cell's_moment_μB": 2, "moment_on_the_guest_μB": 1.24, "highest_filled_orbital": {"eV": 0.14, "percent_on_the_guest": 18}, "lowest_empty_orbital": {"eV": 1.06, "percent_on_the_guest": 37}}, "0": {"nearest_atoms_Å": {"Se": [2.48, 2.49, 2.49, 2.49]}, "guest_off_its_site_Å": 0.01, "largest_move_of_a_host_atom_Å": 0.05, "the_cell's_moment_μB": 3, "moment_on_the_guest_μB": 1.96, "highest_filled_orbital": {"eV": 0.26, "percent_on_the_guest": 20}, "lowest_empty_orbital": {"eV": 2.37, "percent_on_the_guest": 58}}, "-1": {"nearest_atoms_Å": {"Se": [2.5, 2.51, 2.51, 2.51]}, "guest_off_its_site_Å": 0.22, "largest_move_of_a_host_atom_Å": 0.2, "the_cell's_moment_μB": 2, "moment_on_the_guest_μB": 1.52, "highest_filled_orbital": {"eV": 1.37, "percent_on_the_guest": 55}, "lowest_empty_orbital": {"eV": 3.4, "percent_on_the_guest": 1}}}}, "DD-RSH-CAM": {"moments_and_shares": "Hirshfeld's and Voronoi's, in our DFT code", "nearest_atoms_of_the_replaced_atom_Å": {"Se": [2.51, 2.51, 2.51, 2.51]}, "by_charge": {"+1": {"nearest_atoms_Å": {"Se": [2.41, 2.44, 2.44, 2.47]}, "guest_off_its_site_Å": 0.04, "largest_move_of_a_host_atom_Å": 0.16, "the_cell's_moment_μB": 2, "moment_on_the_guest_μB": 1.56, "highest_filled_orbital": {"eV": 0.03, "percent_on_the_guest": 10}, "lowest_empty_orbital": {"eV": 1.22, "percent_on_the_guest": 29}}, "0": {"nearest_atoms_Å": {"Se": [2.49, 2.5, 2.5, 2.5]}, "guest_off_its_site_Å": 0.01, "largest_move_of_a_host_atom_Å": 0.02, "the_cell's_moment_μB": 3, "moment_on_the_guest_μB": 2.14, "highest_filled_orbital": {"eV": 0.12, "percent_on_the_guest": 12}, "lowest_empty_orbital": {"eV": 3.21, "percent_on_the_guest": 59}}, "-1": {"nearest_atoms_Å": {"Se": [2.51, 2.53, 2.53, 2.53]}, "guest_off_its_site_Å": 0.24, "largest_move_of_a_host_atom_Å": 0.24, "the_cell's_moment_μB": 2, "moment_on_the_guest_μB": 1.64, "highest_filled_orbital": {"eV": 1.27, "percent_on_the_guest": 52}, "lowest_empty_orbital": {"eV": 4.1, "percent_on_the_guest": 1}}}}}, "structure": {"host": {"relaxed_in": "r²SCAN", "relaxed_by": "our DFT code", "cell": {"a": 11.404}, "sites": [["Mg", "4a", 0, 0, 0], ["Zn", "4b", 0.5, 0.5, 0.5], ["Zn", "24g", 0.0001, 0.25, 0.25], ["Se", "16e", 0.128, 0.128, 0.128], ["Se", "16e", 0.6251, 0.6251, 0.6251]], "starting_structure": "an ordered model of a disordered alloy, made by putting other elements into a structure from the Materials Project or the Crystallography Open Database and relaxing it with the learned potential PET-OMat"}, "defect_in_r²SCAN": {"supercell_vectors_Å": [[0.0, 11.404, 0.0], [-11.404, 0.0, 0.0], [0.0, 0.0, 11.404]], "the_16_nearest_atoms_from_the_guest_by_charge_Å": {"+2": [["Se", 1.41, 1.41, 1.32], ["Se", 1.4, -1.33, -1.4], ["Se", -1.33, 1.41, -1.41], ["Se", -1.41, -1.41, 1.39], ["Zn", 2.86, -0.04, 2.83], ["Zn", -0.04, 2.86, 2.83], ["Zn", -2.84, -0.05, -2.86], ["Zn", -0.05, -2.84, -2.86], ["Zn", -2.85, 2.86, 0.04], ["Zn", 2.86, -2.85, 0.04], ["Zn", -2.87, 0.04, 2.86], ["Zn", 0.04, -2.87, 2.86], ["Zn", -2.87, -2.87, -0.05], ["Zn", 2.88, 0.07, -2.89], ["Zn", 0.07, 2.88, -2.89], ["Zn", 2.88, 2.89, -0.08]], "+1": [["Se", 1.4, 1.41, 1.37], ["Se", -1.43, 1.47, -1.32], ["Se", 1.47, -1.43, -1.32], ["Se", -1.43, -1.43, 1.42], ["Zn", -2.85, -0.03, -2.76], ["Zn", -0.03, -2.85, -2.77], ["Zn", 2.86, 0.01, -2.78], ["Zn", 0.01, 2.86, -2.78], ["Zn", 2.82, -0.05, 2.85], ["Zn", -0.05, 2.83, 2.86], ["Zn", -2.85, 0.0, 2.86], ["Zn", 0.0, -2.86, 2.87], ["Zn", 2.87, 2.87, -0.02], ["Zn", -2.87, -2.88, 0.02], ["Zn", -2.9, 2.88, 0.1], ["Zn", 2.88, -2.9, 0.09]], "0": [["Se", 1.44, -1.46, -1.44], ["Se", 1.44, 1.44, 1.46], ["Se", -1.45, -1.45, 1.45], ["Se", -1.46, 1.44, -1.44], ["Zn", 2.83, 2.83, 0.0], ["Zn", 0.0, 2.83, -2.83], ["Zn", 2.83, -0.01, -2.83], ["Zn", 2.83, -2.85, 0.02], ["Zn", -0.02, -2.85, -2.83], ["Zn", -0.02, 2.83, 2.85], ["Zn", -2.85, -0.02, -2.83], ["Zn", 2.83, -0.02, 2.85], ["Zn", -2.85, 2.83, 0.02], ["Zn", -2.85, -2.85, 0.0], ["Zn", 0.0, -2.85, 2.85], ["Zn", -2.85, 0.0, 2.85]], "-1": [["Se", -1.42, -1.43, 1.45], ["Se", -1.23, 1.54, -1.54], ["Se", 1.54, -1.23, -1.53], ["Se", 1.54, 1.54, 1.24], ["Zn", -2.73, -2.75, -0.09], ["Zn", -2.74, 0.1, 2.76], ["Zn", 0.11, -2.75, 2.76], ["Zn", -2.66, 0.16, -2.93], ["Zn", 0.17, -2.67, -2.93], ["Zn", -2.66, 2.93, -0.16], ["Zn", 2.94, -2.67, -0.16], ["Zn", 0.17, 2.93, 2.67], ["Zn", 2.94, 0.16, 2.67], ["Zn", 0.12, 2.95, -2.95], ["Zn", 2.96, 0.11, -2.94], ["Zn", 2.95, 2.95, -0.11]]}}}, "notes": {"on all the methods": ["Charges from +3 to −3 were calculated, in a supercell of 64 atoms whose images lie 11.4 Å apart. There, at one mean-value k-point, away from Γ, VASP relaxed 54 defect structures with PBEsol, and then, with r²SCAN, the best at each charge that the defect held. A relaxation stops, often at its first step in the second functional, once it is predicted to gain under 4 meV more in the first or 8 meV in the second (16 after its first step), and that gain is counted. One that runs out of steps may have up to 50 meV left. The size correction (after Kumagai and Oba) uses a static permittivity of 9.2. Of the structures in PBEsol, 20 began from random distortions, at charges of +3, +2, +1, 0 and −1. Where PBEsol left other forms near the best there, the lowest few were relaxed in r²SCAN too. Last, two in PBEsol began from the best structure of a nearby charge. That stage found no clearly lower state that is counted.", "Only the nearest neighbours are listed, so longer bonds may be left out.", "Every value leaves out spin–orbit coupling, which in r²SCAN narrows the host's gap by 0.12 eV (6%).", "The host was relaxed with its symmetry kept. On a coarser k-mesh that both codes took, VASP's gap with the supercell's PAW files differs from our DFT code's in HSE06 by −0.019 eV (−0.7%), and in DD-RSH-CAM by −0.023 eV (−0.7%).", "DD-RSH-CAM's share of exact exchange comes from the electronic permittivity in r²SCAN, and wasn't made self-consistent. Fitted to the screening in the random-phase approximation on r²SCAN's bands, its inverse range is 1.22 Å⁻¹.", "The search can still miss a lower structure. In 91 settled defects of a random sample, twelve further random starting structures at each charge that they held lowered the least energy at some Fermi level by over 0.1 eV in 11, in r²SCAN's first supercell. The median of those falls was 0.4 eV (17% of the gap), and the largest 1.9 eV. Counting unstable charges too, 27 of 424 states fell by over 0.1 eV. This record's values include no such further random structures.", "To scale any error here, 0.1 eV is 4% of this crystal's gap in HSE06. The tests and other runs of ours that the methods' notes cite mostly used earlier builds of the programs."], "on r²SCAN": ["Aligned by the mean electrostatic potential, HSE06's valence-band top lies 0.34 eV below r²SCAN's, and its conduction-band bottom 0.20 eV above r²SCAN's, whose gap is 1.95 eV with the supercell's settings. Unless it is said below, a deep level stays put while those edges move, so its depth changes by that edge's shift.", "With r²SCAN, VASP also relaxed the states that are stable or nearly so in a larger supercell, of 128 atoms whose images lie 16.1 Å apart, and corrected them likewise. That changed their energies by +0.25 eV at +3, +0.20 eV at +2, +0.06 eV at +1, 0.00 eV at 0 and +0.11 eV at −1. The results include those changes, while the structures and the relaxation that follows a capture are the first cell's. Any other charge takes the change of the nearest one that was repeated. Counting from the valence-band top, the first cell alone gave (+2/+1) at 0.32 eV; (+1/0) at 0.68 eV; (0/−1) at 2.04 eV. A still larger cell might move (+2/+1) and (0/−1) by up to as much again, either way.", "At a charge of +1, with two unpaired electrons and 72% of the atoms' spin on one Rh, it has 4 Se at 2.41 to 2.47 Å, where Mg had 4 Se at 2.53 Å. At a charge of 0, with three unpaired electrons and 75% of the atoms' spin on one Rh, it has 4 Se at 2.51 Å, where Mg had 4 Se at 2.53 Å. At a charge of +2, with one unpaired electron and 67% of the atoms' spin on one Rh, it has 4 Se at 2.39 to 2.43 Å, where Mg had 4 Se at 2.53 Å. At a charge of −1, with two unpaired electrons and 83% of the atoms' spin on one Rh, it has 4 Se at 2.50 Å, where Mg had 4 Se at 2.53 Å.", "These energies put the crystal 8 meV per atom above its competing phases of other formulas, which is within the functional's error, so it is taken as level with them, which narrows the chemical potentials' range or fixes them.", "At a charge of +1 the defect can capture an electron from the conduction-band bottom, which frees 1.88 eV. The atoms then move, by 2.7 amu^½ Å in mass-weighted distance, and give 0.22 eV to phonons, so the emission peaks at 1.66 eV. Of that relaxation, 0.08 eV is the correction for the cell's size, mostly for the ions' polarisation beyond it. The motion and its forces are only those within the cell. By the forces that set off that motion, the phonons' mean energy is 25 meV, and so the Huang–Rhys factor is 8.9. That makes the band 0.17 eV wide at half its height in the cold, and 0.26 eV at 300 K. The two states' parabolas cross 3.1 eV up, which is the classical barrier to capture without light. Any error in HSE06's gap passes into these energies. Stiff modes rule the phonons' mean energy, so the Huang–Rhys factor is a lower bound. This isn't the light of a transition within Rh's own d or f shells, which wasn't calculated. In our tests of an earlier version of this method in GaN, emission peaks were 0.15 to 0.9 eV too low, or 4 to 26% of its gap.", "Where Rh has a partly filled d or f shell, its levels are less sure, since r²SCAN misplaces such a shell. That near the valence-band top, and at so high a charge, (+2/+1) may not lie in the gap at all, given the error of the correction for the cell's size.", "With the Fermi level at the valence-band top, the formation energy is 10.70 eV at a charge of −3. By these runs that charge is never stable, and in a larger cell the defect may not keep it.", "At a charge of +3, where it isn't stable, the last carriers may be the band's own, which only so small a cell holds near the defect. The level (+2/+1) lies inside r²SCAN's own valence band, and would leave the gap if it moved with that edge to HSE06's. HSE06 often makes so wide a gap too narrow, by a few tenths of an eV or, in the widest, by over 2 eV, so levels may lie further from one edge or both than is given, and one just inside the true gap may be missed. The edges' error also passes into the formation energies of charged states, and of those with a shallow or localised carrier.", "The chemical potentials rest on energies at 0 K in r²SCAN, by our DFT code, of the elements, the host and any competing phases, each relaxed within its symmetry and searched for lower magnetic states in small cells. Those phases were picked from lists of known and predicted crystals by earlier calculations and learned potentials' estimates, so one may have been missed. Unmeasured cells that seem to be only the host with a little of the guest weren't counted.", "The potentials depend on a compound of which our lists have no measured structure. If it isn't really so stable, the defect would usually cost less."], "on HSE06": ["Our DFT code then relaxed the perfect cell and seven of the defect's structures in HSE06, on the same lattice. The perfect cell's atoms hardly moved. The valence-band top and the gap of 2.50 eV are HSE06's by our DFT code for the crystal's own cell, whose atoms were relaxed likewise, but on a k-mesh and with its symmetry kept. That hardly changed the gap.", "At each structure's end our DFT code searched for a lower electronic state, with the net spin free. The atoms were held in that search, so it can miss a state that is lower only once they have moved. For the states that count it found none more than 0.03 eV lower.", "With r²SCAN, VASP also relaxed the states that are stable or nearly so in a larger supercell, of 128 atoms whose images lie 16.1 Å apart, and corrected them likewise. That changed their energies by +0.25 eV at +3, +0.20 eV at +2, +0.06 eV at +1, 0.00 eV at 0 and +0.11 eV at −1. HSE06 wasn't run in that cell, and its energies at those charges are given the same changes. A still larger cell might move a level by up to as much again, either way. Any other charge takes the change of the nearest one that was repeated.", "As the Fermi level rises through the gap, the defect's charge goes from +1 to 0, then −1. (+1/0) lies 0.37 eV above the valence-band top and 2.13 eV below the conduction-band bottom. (0/−1) lies 2.11 eV above the valence-band top and 0.39 eV below the conduction-band bottom.", "Counting from the valence-band top, the study from r²SCAN's energies, in the same gap, has (+2/+1) at 0.18 eV; (+1/0) at 0.62 eV; (0/−1) at 2.14 eV.", "At a charge of +1, with two unpaired electrons and 61% of the atoms' spin on one Rh, it has 4 Se at 2.39 to 2.45 Å, where Mg had 4 Se at 2.53 Å. At a charge of 0, with three unpaired electrons and 65% of the atoms' spin on one Rh, it has 4 Se at 2.49 Å, where Mg had 4 Se at 2.53 Å. At a charge of −1, with two unpaired electrons and 76% of the atoms' spin on one Rh, it has 4 Se at 2.51 Å, where Mg had 4 Se at 2.53 Å.", "The defect's own relaxation in HSE06 gained 0.04 eV at +3, 0.03 eV at +2, 0.01 eV at +1, 0.02 eV at 0, 0.01 eV at −1, 0.02 eV at −2 and 0.84 eV at −3.", "At a charge of −1 the defect can capture a hole from the valence-band top, which frees 2.11 eV. The atoms then move, by 4.0 amu^½ Å in mass-weighted distance, and give 0.29 eV to phonons, so the emission peaks at 1.82 eV. Of that relaxation, 0.09 eV is the correction for the cell's size, mostly for the ions' polarisation beyond it. The motion and its forces are only those within the cell. By the forces that set off that motion, the phonons' mean energy is 20 meV, and so the Huang–Rhys factor is 15. That makes the band 0.18 eV wide at half its height in the cold, and 0.29 eV at 300 K. The two states' parabolas cross 2.9 eV up, which is the classical barrier to capture without light. Any error in HSE06's gap passes into these energies. Stiff modes rule the phonons' mean energy, so the Huang–Rhys factor is a lower bound. This isn't the light of a transition within Rh's own d or f shells, which wasn't calculated. This hybrid's light, as it's calculated here, wasn't checked against measurement.", "Where Rh has a partly filled d or f shell, its levels are less sure, since its starting structures and spins come from semilocal functionals, and a hybrid too can misplace such a shell.", "HSE06 often makes so wide a gap too narrow, by a few tenths of an eV or, in the widest, by over 2 eV, so levels may lie further from one edge or both than is given, and one just inside the true gap may be missed."], "on DD-RSH-CAM": ["Our DFT code then relaxed the perfect cell and seven of the defect's structures in DD-RSH-CAM, on the same lattice. The perfect cell's atoms moved by up to 0.01 Å, which gained 0.02 eV, and the defect's structures were given the same moves beforehand. The valence-band top and the gap of 3.20 eV are DD-RSH-CAM's by our DFT code for the crystal's own cell, whose atoms were relaxed likewise, but on a k-mesh and with its symmetry kept. That hardly changed the gap. DD-RSH-CAM's share of exact exchange falls from 100% at short range to 16% at long range, which is the inverse of the crystal's electronic permittivity, and is half way between at 0.4 Å.", "At each structure's end our DFT code searched for a lower electronic state, with the net spin free. The atoms were held in that search, so it can miss a state that is lower only once they have moved. For the states that count it found none more than 0.03 eV lower.", "With r²SCAN, VASP also relaxed the states that are stable or nearly so in a larger supercell, of 128 atoms whose images lie 16.1 Å apart, and corrected them likewise. That changed their energies by +0.25 eV at +3, +0.20 eV at +2, +0.06 eV at +1, 0.00 eV at 0 and +0.11 eV at −1. DD-RSH-CAM wasn't run in that cell, and its energies at those charges are given the same changes. A still larger cell might move a level by up to as much again, either way. Any other charge takes the change of the nearest one that was repeated.", "As the Fermi level rises through the gap, the defect's charge goes from +1 to 0, then −1. (+1/0) lies 0.36 eV above the valence-band top and 2.84 eV below the conduction-band bottom. (0/−1) lies 2.48 eV above the valence-band top and 0.72 eV below the conduction-band bottom.", "Counting from the valence-band top, the study from r²SCAN's energies, in HSE06's gap of 2.5 eV, has (+2/+1) at 0.18 eV; (+1/0) at 0.62 eV; (0/−1) at 2.14 eV. That puts (+2/+1) 2.32 eV, (+1/0) 1.88 eV and (0/−1) 0.35 eV below HSE06's conduction-band bottom.", "At a charge of +1, with two unpaired electrons and 72% of the atoms' spin on one Rh, it has 4 Se at 2.41 to 2.47 Å, where Mg had 4 Se at 2.52 Å. At a charge of 0, with three unpaired electrons and 71% of the atoms' spin on one Rh, it has 4 Se at 2.50 Å, where Mg had 4 Se at 2.52 Å. At a charge of −1, with two unpaired electrons and 82% of the atoms' spin on one Rh, it has 4 Se at 2.52 Å, where Mg had 4 Se at 2.52 Å.", "The defect's own relaxation in DD-RSH-CAM gained 0.06 eV at +3, 0.03 eV at +2, 0.01 eV at +1, 0.01 eV at 0, 0.03 eV at −1, 0.02 eV at −2 and 0.84 eV at −3.", "At a charge of −1 the defect can capture a hole from the valence-band top, which frees 2.48 eV. The atoms then move, by 4.2 amu^½ Å in mass-weighted distance, and give 0.31 eV to phonons, so the emission peaks at 2.17 eV. Of that relaxation, 0.09 eV is the correction for the cell's size, mostly for the ions' polarisation beyond it. The motion and its forces are only those within the cell. By the forces that set off that motion, the phonons' mean energy is 20 meV, and so the Huang–Rhys factor is 15. That makes the band 0.19 eV wide at half its height in the cold, and 0.31 eV at 300 K. The two states' parabolas cross 3.8 eV up, which is the classical barrier to capture without light. Any error in DD-RSH-CAM's gap passes into these energies. Stiff modes rule the phonons' mean energy, so the Huang–Rhys factor is a lower bound. This isn't the light of a transition within Rh's own d or f shells, which wasn't calculated. This hybrid's light, as it's calculated here, wasn't checked against measurement.", "Where Rh has a partly filled d or f shell, its levels are less sure, since its starting structures and spins come from semilocal functionals, and a hybrid too can misplace such a shell."]}, "run_times": ["HSE06 single point, with a search for lower states, in our DFT code, 2 runs (64 atoms): 496 to 500 s each on 8 vCPUs (Intel Xeon).", "HSE06 relaxation, with a search for lower states, in our DFT code, 9 runs (64 atoms): 137 to 1,696 s each on 8 vCPUs (AMD EPYC, Intel Xeon).", "HSE06 band edges of the host in our DFT code, 2 runs (16 atoms): 35 to 50 s each on 16 vCPUs (AMD EPYC, Intel Xeon).", "HSE06 relaxation of the host's own cell in our DFT code (16 atoms): 105 s on 8 vCPUs (Intel Xeon).", "DD-RSH-CAM single point, with a search for lower states, in our DFT code, 2 runs (64 atoms): 655 to 1,095 s each on 8 vCPUs (Intel Xeon).", "DD-RSH-CAM relaxation, with a search for lower states, in our DFT code, 9 runs (64 atoms): 580 to 2,503 s each on 8 vCPUs (AMD EPYC, Intel Xeon).", "DD-RSH-CAM band edges of the host in our DFT code, 2 runs (16 atoms): 53 to 81 s each on 16 vCPUs (AMD EPYC, Intel Xeon).", "DD-RSH-CAM relaxation of the host's own cell in our DFT code (16 atoms): 224 s on 8 vCPUs (Intel Xeon).", "HSE06 single point of a reference in our DFT code, 2 runs (1 to 2 atoms): 16 to 19 s each on 8 vCPUs (AMD EPYC).", "r²SCAN single point, with a search for lower states, in our DFT code, 5 runs (64 atoms): 57 to 185 s each on 8 vCPUs (AMD EPYC, Intel Xeon).", "r²SCAN single point of a reference in our DFT code, 2 runs (1 to 2 atoms): 3 to 5 s each on 8 vCPUs (AMD EPYC)."]}